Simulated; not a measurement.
{"formula": "NbIrSi", "space_group": "Pnma", "property": "Seebeck coefficient against doping and temperature", "of": {"carriers": "holes"}, "method": {"name": "Boltzmann equation at a constant relaxation time, on HSE06's bands with spin–orbit coupling, as our own script fitted them to its levels and r²SCAN's", "program": "The DFT code and BoltzTraP2 26.3.1", "known_error": "In our tests on five undoped semimetals at 300 K, it had the wrong sign in two, and missed the measured coefficients by 8 to 79 μV/K, while it gave another, Fe₂VAl, a false gap of about 1 eV. In later tests with the DFT code on ScAs and WSi₂, whose bands overlap by over 1 eV, it had the right signs, and missed their small coefficients by up to 7 μV/K. Our only test on a doped crystal whose bands overlap by over 0.1 eV in r²SCAN was Cu₃SbSe₄, which is really a semiconductor, and there it missed measured coefficients by up to 370 μV/K."}, "notes": ["BoltzTraP2 interpolated the bands from 718 k-points that symmetry leaves distinct, and misses further points near the edges by about 4 meV.", "Each mass is that of one parabolic band with as many holes and the same conductivity or Seebeck coefficient. Those are of the holes alone, and count the undoped crystal's own among them.", "The values without an axis are for grains of all orientations side by side.", "While one sign of carrier conducts, the coefficient depends on how the relaxation time changes with energy, and not on its length. The second set of values has scattering in proportion to the density of states, which in doped crystals missed measurements by more, nearly always falling short, and sometimes had the wrong sign. Among undoped semimetals it had the measured sign in CoSi, NbP, NbAs, TaAs and ScAs, but on r²SCAN's bands not in Fe₂VAl.", "Doping only moves the Fermi level in the static crystal's bands, which is crude at 10²¹ per cm³. Phonon drag and polarons are left out, and whether the crystal can be so doped or so heated isn't calculated."], "caution": "Some of these results are doubtful; see the notes after them.", "structure": {"cell": {"a": 6.437, "b": 3.788, "c": 7.283}, "sites": [["Nb", "4c", 0.0237, 0.25, 0.1719], ["Ir", "4c", 0.1453, 0.25, 0.564], ["Si", "4c", 0.2703, 0.25, 0.8757]], "relaxed_in": "r²SCAN", "starting_structure": "a measured one from the Crystallography Open Database"}, "values": {"net_doping_per_cm3": [1e+18, 1e+19, 1e+20, 1e+21], "seebeck_coefficient_microvolt_per_K": {"300 K": [-1, -1, 0, -1], "600 K": [-4, -4, -3, 2], "900 K": [-3, -3, -2, 7]}, "seebeck_coefficient_with_scattering_by_density_of_states_microvolt_per_K": {"300 K": [7, 7, 7, -15], "600 K": [-2, -2, -2, -17], "900 K": [-5, -5, -6, -17]}, "seebeck_coefficient_by_axis_microvolt_per_K": {"a": {"300 K": [-3, -3, -4, -8], "600 K": [-4, -5, -5, -8], "900 K": [-2, -2, -2, -1]}, "b": {"300 K": [-5, -5, -4, 0], "600 K": [-12, -11, -10, 3], "900 K": [-14, -13, -12, 5]}, "c": {"300 K": [8, 9, 9, 6], "600 K": [11, 11, 11, 14], "900 K": [13, 13, 14, 20]}}, "conductivity_over_relaxation_time_1e18_per_ohm_m_s": {"300 K": [61, 61, 61, 62], "600 K": [63, 62, 62, 62], "900 K": [64, 64, 64, 64]}, "conductivity_over_relaxation_time_by_axis_1e18_per_ohm_m_s": {"a": {"300 K": [62, 62, 62, 57], "600 K": [61, 61, 61, 58], "900 K": [60, 60, 60, 59]}, "b": {"300 K": [76, 76, 76, 75], "600 K": [79, 79, 79, 77], "900 K": [84, 84, 83, 81]}, "c": {"300 K": [46, 46, 46, 53], "600 K": [47, 47, 47, 52], "900 K": [48, 48, 49, 52]}}, "undoped_seebeck_coefficient_microvolt_per_K": {"300 K": -1, "600 K": -4, "900 K": -3}, "undoped_seebeck_coefficient_with_scattering_by_density_of_states_microvolt_per_K": {"300 K": 7, "600 K": -2, "900 K": -5}, "undoped_seebeck_coefficient_by_axis_microvolt_per_K": {"a": {"300 K": -3, "600 K": -4, "900 K": -2}, "b": {"300 K": -5, "600 K": -12, "900 K": -14}, "c": {"300 K": 8, "600 K": 11, "900 K": 13}}, "undoped_conductivity_over_relaxation_time_1e18_per_ohm_m_s": {"300 K": 61, "600 K": 63, "900 K": 64}, "undoped_conductivity_over_relaxation_time_by_axis_1e18_per_ohm_m_s": {"a": {"300 K": 62, "600 K": 61, "900 K": 60}, "b": {"300 K": 76, "600 K": 79, "900 K": 84}, "c": {"300 K": 46, "600 K": 47, "900 K": 48}}, "undoped_carriers_of_each_sign_per_cm3": {"300 K": 5.5e+20, "600 K": 6.3e+20, "900 K": 7.7e+20}, "fermi_level_below_the_valence_band_top_eV": {"300 K": [0.24, 0.24, 0.25, 0.35], "600 K": [0.24, 0.24, 0.25, 0.34], "900 K": [0.24, 0.24, 0.25, 0.33]}, "conductivity_mass_in_electron_masses": {"300 K": [0.58, 0.58, 0.58, 0.72], "600 K": [0.65, 0.65, 0.66, 0.8], "900 K": [0.76, 0.77, 0.78, 0.92]}, "seebeck_mass_in_electron_masses": {"300 K": [1.2, 1.2, 1.2, 0.85], "600 K": [1.1, 1.1, 1.1, 1.0], "900 K": [1.1, 1.1, 1.1, 1.1]}, "highest_power_factor_over_relaxation_time_1e10_W_per_m_K2_s": {"300 K": 0.0012, "600 K": 0.038, "900 K": 0.3}, "doping_at_that_power_factor_per_cm3": {"300 K": 5e+20, "600 K": 1e+21, "900 K": 1e+21}, "seebeck_coefficient_at_that_power_factor_microvolt_per_K": {"300 K": 0, "600 K": 2, "900 K": 7}, "overlap_of_these_bands_eV": 0.47}, "ground_state": {"method": "r²SCAN", "program": "dft", "energy_above_hull_meV_per_atom": 0, "magnetic_order": "none"}, "notes_on_the_results": {"notes": ["The bands are r²SCAN's, corrected by a fit to HSE06's own levels at 66 k-points. Near the edges the fit misses a point that is left out of it by about 24 meV, on average.", "The bands have an overlap of 0.47 eV, against an overlap of 0.37 eV in r²SCAN with spin–orbit coupling. A narrow gap or an overlap can change much with the method, and these results with it.", "Within 0.3 eV of their top, the valence bands have maxima at a point near k = (0, 0.1, 0) (2 valleys). Here k is in the reciprocal axes of the conventional cell. Valleys with a barrier of under 15 meV between them count as one.", "If the real crystal has a gap, even HSE06 may leave it too narrow or closed, since the structure was relaxed without one, which can move the bonds that set it.", "The undoped crystal's own electrons and holes change the coefficient by 10 μV/K or more up to 10²¹ per cm³ at 300 K, up to 10²¹ at 600 K and up to 10²¹ at 900 K, and the second set's often at heavier doping and lower temperature too. Those values, of which some even have their sign reversed, hang on the overlap, and on giving electrons and holes the same relaxation time.", "The undoped values hang on the overlap, and the coefficient above all on the assumption that electrons and holes have the same relaxation time. At 300 K the two sets disagree even in its sign, so the bands alone don't settle it.", "The highest power factor is sought among the dopings of 10¹⁷ to 10²¹ per cm³ that give the coefficient the carriers' own sign, and leave the Fermi level within 0.5 eV of the overlap. At 600 and 900 K it is still rising at one of those limits. At 300, 600 and 900 K its coefficient is under 100 μV/K in size, so the carriers' own conduction of heat would leave a poor thermoelectric."]}, "run_times": {"this_property": ["r²SCAN+SOC single point with band energies, 13 runs (12 atoms, 320 k-points): from 23 s (bands at 12 k-points) to 50 s (bands at 85 k-points) on 16 vCPUs (AMD EPYC), summing to 7.5 min.", "Gaussian-process model of a hybrid's correction to the bands, 5 runs: 2 to 3 s each on 4 vCPUs (Intel Xeon), summing to 14 s.", "HSE06+SOC single point with band energies, 5 runs (12 atoms, 45 k-points, light settings): from 7.9 min (bands at 9 k-points) to 9.8 min (bands at 12 k-points) on 16 vCPUs (AMD EPYC), summing to 45 min.", "BoltzTraP2, band interpolation and Boltzmann transport (12 atoms, 12 bands, 718 irreducible k-points): 24 s on 4 vCPUs (Intel Xeon).", "BoltzTraP2, band interpolation and search for valleys (12 atoms, 12 bands, 718 irreducible k-points): 19 s on 4 vCPUs (Intel Xeon).", "Together these used 14 vCPU-hours."]}}